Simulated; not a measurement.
{"title": "HCl replacing CF₃ on (*N)₂(*NH)Si(CF₃), on β-Si₃N₄(0001) with 6.0 NH₂ and 6.0 NH per nm²", "sort": "exchange of an end group", "process": "chemical etching, by neutral molecules or atoms in a vacuum, with no ions, light or solvent", "equation": "(*N)₂(*NH)Si(CF₃) + HCl(g) → (*N)₂(*NH)SiCl + CHF₃(g)", "notation": "A star marks an atom that is bound to the rest of the solid, a dot a dangling bond, and (g) one molecule or atom in the gas.", "surface": "β-Si₃N₄(0001) with 6.0 NH₂ and 6.0 NH per nm². On the reacting Si atom, CF₃ took the place of NH₂.", "molecules": ["HCl, hydrogen chloride"], "series": [{"series": "A molecule breaks one of a surface atom's bonds (the proton's relay: none; the surface: β-Si₃N₄(0001) with 6.0 NH₂ and 6.0 NH per nm²; the site: 1; the bond: to CF₃; the atom's end groups: (CF₃); the atom's bonds to the solid: 3)", "what_changes": "the etchant", "here": "HCl"}, {"series": "A molecule breaks one of a surface atom's bonds (the etchant: HCl; the proton's relay: none; the surface: β-Si₃N₄(0001) with 6.0 NH₂ and 6.0 NH per nm²; the site: 1; the atom's bonds to the solid: 3; the kind of bond: an end group's)", "what_changes": "the atom's end groups", "here": "(CF₃), bond to CF₃"}, {"series": "A molecule breaks one of a surface atom's bonds (the etchant: HCl; the proton's relay: none; the atom's end groups: (CF₃); the atom's bonds to the solid: 3; the kind of bond: an end group's)", "what_changes": "the surface and its site", "here": "β-Si₃N₄(0001) with 6.0 NH₂ and 6.0 NH per nm²; site 1; (*N)₂(*NH)Si(CF₃); bond to CF₃"}], "method": {"slab": "The slab was cut from the bulk crystal, with five atomic planes. Its lowest layers are held at the bulk's places, and their cut bonds are capped with H. Its top was annealed with the learned potential PET-MAD-S 1.6, and r²SCAN+rVV10 then chose among several forms. For this record DFT relaxed all but the 60 held atoms of the slab's 160 (Si₄₅CH₄₃N₆₈F₃), in a periodic cell of 13.16 by 13.16 Å at 120° (1.50 nm²) that is 25 Å high. The cell's sides and the held atoms' places were set beforehand, with our DFT code, another plane-wave PAW code.", "dft": "Plane-wave PAW DFT in VASP 6.6.1, with a cutoff of 500 eV, the Γ point alone, Gaussian smearing of 0.01 eV and a dipole correction. Each gas is one molecule in a box, at the same cutoff. The PAW datasets are VASP's C_GW_new, Cl_h, F_GW_new, H_GW, N_GW_new and Si, whose projectors are applied in real space on slabs. Structures were converged on r²SCAN+rVV10's own forces, to 0.03 eV/Å unless a doubt says otherwise, by our optimiser, in which a learned potential only chooses the next point. Each energy is then a single point from a fresh start, with its total moment held at a whole number. Where a closed shell on a slab had orbitals that polarise easily, or a narrow gap, a start with opposed moments was tried too, and a triplet if that won, if the gap was narrow or, in r²SCAN+rVV10, if one atom had filled and empty levels close together. A molecule with a small gap was tried at other total moments. Other methods began from r²SCAN+rVV10's moments, and on a slab kept an open shell's total. The lowest state is given, and that search can miss a lower one. The values in HSE06-D3(BJ), rev-vdW-DF2 and RPBE are such single points on r²SCAN+rVV10's structures, and not those methods' own minima or saddles. RPBE has no dispersion term, so can put a state that dispersion binds, as it does a large adsorbed molecule, far too high. Short launches in RPBE start each run, seed its spins, and print the charges of r²SCAN+rVV10's orbitals, which they then hold still. Their energies and forces, of which VASP can warn, aren't used. HSE06's exact exchange is on VASP's coarser grid (PRECFOCK = Fast), which by an estimate puts about 1% of such cases off by 0.02 to 0.05 eV, or over 10% of a small value.", "search": "Paths were searched with the potential PET-MAD (PET-MAD-S 1.6, learned from r²SCAN without spin), with D3(BJ) added. From 1 choice of reacting atoms it relaxed 154 poses with the bonds half made, tried to climb from 4 of them to saddles, and drove the bonds from 42 other starts, and found 3 paths, repeats included. 2 of the lowest paths were then tried in DFT. The record gives one that runs downhill from the gas if there is one, and otherwise the lowest, preferring those without side reactions. Each saddle has a negative curvature in DFT, and was followed down on both sides. A lower path, or another reaction altogether, may exist. Any barrier between the gas and the path's start wasn't searched for in DFT. Beside those counts, a second search from 21 new starts, with another learned potential, offered DFT one further path. The lowest product was also sought by a second search, from new starts. Adsorbed forms were then sought again, by 226 relaxations on PET-MAD, this time also keeping those in which a proton passes to a base. Some began on the nearby NH₂ groups, which was only tried for hydrogen halides. DFT relaxed 4 of the new forms, which gave the adsorbed complex.", "clusters": "A value “on a cluster” is the slab's in HSE06-D3(BJ), plus the named method's less HSE06-D3(BJ)'s on CH12ClF3N4Si2, which is cut from each structure around the reacting atoms, with H on its 8 cut bonds. A gas is its own cluster. Those runs are PySCF's, all-electron and scalar-relativistic (X2C), with density fitting and no counterpoise correction. The functionals are in x2c-TZVPPall with added diffuse functions, and the VV10 and rVV10 terms are evaluated on densities that were converged without them. CCSD(T) is on restricted Hartree–Fock orbitals in x2c-TZVPPall, with a frozen core, and without the empty natural orbitals that MP2 and HSE06 hardly fill. MP2 adds those orbitals and the step to x2c-QZVPPall with diffuse functions, without extrapolating. Whatever the cluster leaves out, such as most of a molecule's binding by dispersion, stays the hybrid's. As a test of the cut, the change from r²SCAN+rVV10 to HSE06-D3(BJ) in the barrier differs by 0.02 eV between cluster and slab, or 1% of that value. In six steps of deposition, ωB97M-V's values on a cluster lay a mean 0.07 eV (6%) from its values on the whole slab in our DFT code, mostly binding more, and 0.19 eV (25%) for one adsorption.", "zero_point_terms": "They are harmonic, from the vibrations of 11 atoms at and around the reacting bonds, with all the others held. DFT's are from central differences of 0.03 Å, which soften the turning of an X–H, so that a free H₂'s or HF's reads up to about 200i cm⁻¹. "}, "known_errors": ["Where 17 saddles from the same search were set against experiments, mostly for small molecules on silicon and metals, r²SCAN+rVV10's energy from the gas was off by 0.38 eV on average (70% of their mean size), and too low in 16. Against seven measured activation energies of eliminations from silanes, halodisilanes and germanes in the gas, r²SCAN+rVV10 with zero-point terms was off by 0.18 eV on average (8%), and missed our mark on the changes between like reactions (0.28 eV off, or about 100% of their mean size). On those molecules ωB97M-V (7%) and CCSD(T) (5%) met our marks. The highest step of one atom's removal didn't predict the measured activation energies of eight whole etches of Si and SiO₂, and missed our mark. Three of those, all by halogens or their atoms, had a stage for which no path to a stable product was found, and the other five were off by 0.8 eV on average (about 80%). These checks, and any counts of repeated searches, are from calculations in our DFT code, another code. The quickest 26 of 28 steps that were searched afresh in both codes had the same sort of outcome, though in one a search found only a part of the path. Their r²SCAN+rVV10 barriers and other energies differed by a mean 0.018 eV (under 2%), and by at most 0.05 eV but for two reaction energies (0.13 and 0.28 eV), whose searches probably found different products. The other 2 weren't compared.", "In a random 44 steps with a whole barrier, a harder search from another seed moved that by a mean 0.04 eV (3%), and lowered no highest saddle by over 0.05 eV, but in two it found only a barrier 0.3 or 0.5 eV (5 or 48%) higher. Of eight with a partial or stray path, it lowered one by 1.05 eV (75% of those barriers' mean). Of 11 with no barrier, it gave a saddle in one. ", "Energies are electronic ones, extrapolated to no smearing, with no zero-point, thermal or entropy terms and no spin–orbit coupling. They hold for this slab and coverage, and the slab's size wasn't varied for this case.", "A lower adsorbed form may still lie nearby. "], "doubts": ["The crystal's own narrow channels run straight through the slab, to its held back.", "Some of these results are doubtful; see the notes after them."], "reacting_bonds": {"mechanism_searched": "The reacting Si atom gains Cl, and the C atom from which it parts gains H.", "site_and_mechanism": "directly", "bonds_to_form": ["Si85–Cl161", "C157–H162"], "bonds_to_break": ["Cl161–H162", "Si85–C157"]}, "outcome": "One saddle was found on the path.", "values": [{"quantity": "barrier", "definition": "The energy of the saddle less that of the adsorbed complex. The path itself starts 0.87 eV above the latter, and no barrier between those two was calculated.", "eV": {"r²SCAN+rVV10": 2.99, "CCSD(T) on a cluster": 3.32, "HSE06-D3(BJ)": 3.15, "rev-vdW-DF2": 2.82, "RPBE": 2.69, "ωB97M-V on a cluster": 3.24}, "agreement": "The slab's 3 methods with dispersion span 0.33 eV, or 11% of r²SCAN+rVV10's value.", "zero_point_term_to_add_eV": {"r²SCAN+rVV10": -0.19}}, {"quantity": "saddle's energy from the gas", "definition": "The energy of the saddle less that of the reactants apart. It's negative where the saddle lies below the gas's level.", "eV": {"r²SCAN+rVV10": 1.89, "CCSD(T) on a cluster": 2.39, "HSE06-D3(BJ)": 2.06, "rev-vdW-DF2": 1.84, "RPBE": 2.25, "ωB97M-V on a cluster": 2.25}, "agreement": "The slab's 3 methods with dispersion agree on the sign, and span 0.22 eV, or 12% of r²SCAN+rVV10's value. RPBE, without dispersion, has the same sign as r²SCAN+rVV10.", "zero_point_term_to_add_eV": {"r²SCAN+rVV10": -0.03}}, {"quantity": "reverse barrier", "definition": "The energy of the saddle less that of the path's end.", "eV": {"r²SCAN+rVV10": 3.47, "CCSD(T) on a cluster": 4.03, "HSE06-D3(BJ)": 3.73, "rev-vdW-DF2": 3.31, "RPBE": 3.55, "ωB97M-V on a cluster": 3.86}, "agreement": "The slab's 3 methods with dispersion span 0.42 eV, or 12% of r²SCAN+rVV10's value.", "zero_point_term_to_add_eV": {"r²SCAN+rVV10": -0.21}}, {"quantity": "adsorption energy", "definition": "The energy of the adsorbed complex less that of the reactants apart. It's negative where the gas binds, and includes a proton's move to a base. Only places near the reacting sites were searched.", "eV": {"r²SCAN+rVV10": -1.1, "CCSD(T) on a cluster": -0.93, "HSE06-D3(BJ)": -1.1, "rev-vdW-DF2": -0.99, "RPBE": -0.44, "ωB97M-V on a cluster": -0.99}, "agreement": "The slab's 3 methods with dispersion agree on the sign, and span 0.11 eV, or 10% of r²SCAN+rVV10's value. RPBE, without dispersion, has the same sign as r²SCAN+rVV10.", "zero_point_term_to_add_eV": {"r²SCAN+rVV10": 0.16}}, {"quantity": "reaction energy", "definition": "The energy of the products apart less that of the reactants apart. It's negative where the step releases energy. The surface after was relaxed from this path's end, and may not be in its lowest form.", "eV": {"r²SCAN+rVV10": -1.16, "CCSD(T) on a cluster": -1.32, "HSE06-D3(BJ)": -1.35, "rev-vdW-DF2": -1.15, "RPBE": -1.37, "ωB97M-V on a cluster": -1.28}, "agreement": "The slab's 3 methods with dispersion agree on the sign, and span 0.20 eV, or 17% of r²SCAN+rVV10's value. RPBE, without dispersion, has the same sign as r²SCAN+rVV10.", "zero_point_term_to_add_eV": {"r²SCAN+rVV10": 0.16}}, {"quantity": "reaction energy before anything leaves", "definition": "The energy of the path's end less that of the reactants apart.", "eV": {"r²SCAN+rVV10": -1.58, "CCSD(T) on a cluster": -1.64, "HSE06-D3(BJ)": -1.68, "rev-vdW-DF2": -1.48, "RPBE": -1.3, "ωB97M-V on a cluster": -1.61}, "agreement": "The slab's 3 methods with dispersion agree on the sign, and span 0.20 eV, or 13% of r²SCAN+rVV10's value. RPBE, without dispersion, has the same sign as r²SCAN+rVV10.", "zero_point_term_to_add_eV": {"r²SCAN+rVV10": 0.18}}, {"quantity": "desorption energy of what leaves", "definition": "The energy of the products apart less that of the path's end. It includes the surface's relaxation afterwards, and no barrier to it was searched for.", "eV": {"r²SCAN+rVV10": 0.41, "CCSD(T) on a cluster": 0.32, "HSE06-D3(BJ)": 0.32, "rev-vdW-DF2": 0.33, "RPBE": -0.08, "ωB97M-V on a cluster": 0.33}, "agreement": "The slab's 3 methods with dispersion agree on the sign, and span 0.09 eV, or 22% of r²SCAN+rVV10's value. RPBE, without dispersion, has the opposite sign to r²SCAN+rVV10.", "zero_point_term_to_add_eV": {"r²SCAN+rVV10": -0.02}}], "rate_constants": {"about": "log₁₀ of rates in s⁻¹ over one saddle at one site, by harmonic transition-state theory. Each takes its method's energies, and r²SCAN+rVV10's quantum vibrations of the atoms that the zero-point terms cover, with those under 50 cm⁻¹ raised to that. The spread is that of the methods with dispersion. It isn't the whole error, since tunnelling, other paths, anharmonic motion and the other atoms' entropy are left out. None is given where a barrier is too low for the theory, or from a molecule that the method binds by under 3kT. They haven't been checked against measurements, and aren't rates of growth or etching.", "tables": [{"of": "From the gas over the saddle. It's for a free site and an ideal gas at 1 Torr, and holds while adsorbed molecules mostly desorb again. None is given where they would mostly fill the site.", "rates": [{"celsius": 250, "log10_per_second": {"r²SCAN+rVV10": -14.9, "CCSD(T) on a cluster": -19.6, "HSE06-D3(BJ)": -16.5, "rev-vdW-DF2": -14.3, "RPBE": -18.3, "ωB97M-V on a cluster": -18.3}, "spread_in_decades": 5.3}, {"celsius": 600, "log10_per_second": {"r²SCAN+rVV10": -7.5, "CCSD(T) on a cluster": -10.4, "HSE06-D3(BJ)": -8.5, "rev-vdW-DF2": -7.2, "RPBE": -9.6, "ωB97M-V on a cluster": -9.6}, "spread_in_decades": 3.2}]}, {"of": "From the adsorbed complex over the saddle. The molecule can desorb instead, so this doesn't rank gases by how readily they react. ", "rates": [{"celsius": 25, "log10_per_second": {"r²SCAN+rVV10": -34.3, "CCSD(T) on a cluster": -39.8, "HSE06-D3(BJ)": -37.0, "rev-vdW-DF2": -31.4, "RPBE": -29.2, "ωB97M-V on a cluster": -38.5}, "spread_in_decades": 8.4}, {"celsius": 250, "log10_per_second": {"r²SCAN+rVV10": -13.6, "CCSD(T) on a cluster": -16.7, "HSE06-D3(BJ)": -15.1, "rev-vdW-DF2": -11.9, "RPBE": -10.7, "ωB97M-V on a cluster": -16.0}, "spread_in_decades": 4.8}, {"celsius": 600, "log10_per_second": {"r²SCAN+rVV10": -2.4, "CCSD(T) on a cluster": -4.3, "HSE06-D3(BJ)": -3.4, "rev-vdW-DF2": -1.5, "RPBE": -0.7, "ωB97M-V on a cluster": -3.9}, "spread_in_decades": 2.8}]}, {"of": "Backwards from the path's end over the saddle. The molecule can desorb instead, so this doesn't rank gases by how readily they react.", "rates": [{"celsius": 25, "log10_per_second": {"r²SCAN+rVV10": -43.3, "CCSD(T) on a cluster": -52.8, "HSE06-D3(BJ)": -47.8, "rev-vdW-DF2": -40.7, "RPBE": null, "ωB97M-V on a cluster": -49.9}, "spread_in_decades": 12.1}, {"celsius": 250, "log10_per_second": {"r²SCAN+rVV10": -19.5, "CCSD(T) on a cluster": -24.9, "HSE06-D3(BJ)": -22.0, "rev-vdW-DF2": -18.0, "RPBE": null, "ωB97M-V on a cluster": -23.2}, "spread_in_decades": 6.9}, {"celsius": 600, "log10_per_second": {"r²SCAN+rVV10": -6.7, "CCSD(T) on a cluster": -9.9, "HSE06-D3(BJ)": -8.2, "rev-vdW-DF2": -5.8, "RPBE": null, "ωB97M-V on a cluster": -8.9}, "spread_in_decades": 4.1}]}]}, "notes": ["In the adsorbed complex a proton is already shared or has passed to a base, and no other bond has changed. That is the lowest state found before the highest saddle.", "A separate search over sites and conformers found no product of this equation alone that lies more than 0.05 eV below this path's."], "states": {"about": "All of these are r²SCAN+rVV10's, unless a key names another method. An atom's number is its place in the cell, and a bonded neighbour is any atom within about 1.3 times the sum of the covalent radii, which at a saddle can be a mere contact. Energies count from the surface before the step, with any arriving gas far away. An imaginary wavenumber is from DFT's curvature along a direction that the optimiser's model gave, so its size is roughly a lower limit. Stiff vibrations are the harmonic ones above 1300 cm⁻¹, of the atoms around the reacting bonds alone. A slab's gap and edges are those of the whole thin slab at its k-points, surface states and underside included, so they aren't the material's own. Where a molecule has no bound empty level, its LUMO is a state of its box. The dipole is the whole cell's, and is positive where its positive end is on top. Bader's charges are from VASP's smooth valence density, in basins that critic2 found, and in tests lay up to 0.23 e from those of our DFT code (about 6% of Si's, and 10% of H's). ", "in_order": [{"state": "the surface before the step", "is": "a minimum", "lengths_Å": {"Si85–C157": 1.97}, "stiff_vibrations_per_cm": [3380], "bonded_neighbours_Å": {"Si85": "N99 1.70, N94 1.71, N79 1.72, C157 1.97", "C157": "F160 1.35, F158 1.37, F159 1.38, Si85 1.97"}, "bader_charges_e": {"Si85": 3.03, "C157": 1.24}, "gap_eV": {"r²SCAN+rVV10": 4.0, "HSE06-D3(BJ)": 4.5}, "band_edges_from_the_vacuum_eV": {"r²SCAN+rVV10": {"highest_filled": -4.63, "lowest_empty": -0.63}, "HSE06-D3(BJ)": {"highest_filled": -5.23, "lowest_empty": -0.74}}, "dipole_e_Å": 0.43}, {"state": "the arriving gas", "is": "a molecule of HCl", "lengths_Å": {"Cl161–H162": 1.28}, "stiff_vibrations_per_cm": [2979], "bonded_neighbours_Å": {"Cl161": "H162 1.28", "H162": "Cl161 1.28"}, "bader_charges_e": {"Cl161": -0.3, "H162": 0.3}, "homo_lumo_gap_eV": {"r²SCAN+rVV10": 7.79, "HSE06-D3(BJ)": 8.3}}, {"state": "the adsorbed complex", "is": "a minimum off the path, the lowest that was found before the step's heavy atoms react, which may lie at another site", "energy_eV": -1.1, "lengths_Å": {"Cl161–H162": 1.94, "H162–N150": 1.06, "H162–H156": 1.64}, "stiff_vibrations_per_cm": [2616, 3368], "bonded_neighbours_Å": {"N150": "H153 1.02, H156 1.03, H162 1.06, Si93 1.83", "H156": "N150 1.03", "Cl161": "none", "H162": "N150 1.06"}, "bader_charges_e": {"N150": -1.54, "H156": 0.52, "Cl161": -0.78, "H162": 0.53, "sum over the atoms from the gas": -0.24}, "gap_eV": {"r²SCAN+rVV10": 4.42, "HSE06-D3(BJ)": 5.0}, "dipole_e_Å": -0.22, "other_bonds_since_the_reactants": "N150–H162 formed"}, {"state": "the path's start", "is": "a minimum", "energy_eV": -0.23, "lengths_Å": {"Si85–Cl161": 5.13, "C157–H162": 2.87, "Cl161–H162": 1.29, "Si85–C157": 1.97}, "stiff_vibrations_per_cm": [2871, 3362], "bonded_neighbours_Å": {"Si85": "N99 1.70, N94 1.71, N79 1.71, C157 1.97", "C157": "F160 1.35, F158 1.36, F159 1.40, Si85 1.97", "Cl161": "H162 1.29", "H162": "Cl161 1.29"}, "bader_charges_e": {"Si85": 3.03, "C157": 1.23, "Cl161": -0.34, "H162": 0.34, "sum over the atoms from the gas": -0.01}, "gap_eV": {"r²SCAN+rVV10": 4.04, "HSE06-D3(BJ)": 4.54}, "dipole_e_Å": 0.25}, {"state": "the saddle", "is": "a saddle", "energy_eV": 1.89, "lengths_Å": {"Si85–Cl161": 3.6, "C157–H162": 1.46, "Cl161–H162": 1.52, "Si85–C157": 2.74}, "angles_deg": {"H162–Cl161–Si85": 31, "C157–Si85–Cl161": 51, "Cl161–H162–C157": 143, "Si85–C157–H162": 62}, "imaginary_wavenumber_per_cm": 719, "stiff_vibrations_per_cm": [1324, 3440], "bonded_neighbours_Å": {"Si85": "N99 1.67, N94 1.68, N79 1.69", "C157": "F160 1.35, F159 1.36, F158 1.38", "Cl161": "H162 1.52", "H162": "Cl161 1.52"}, "bader_charges_e": {"Si85": 2.87, "C157": 1.49, "Cl161": -0.54, "H162": 0.32}, "gap_eV": {"r²SCAN+rVV10": 2.88, "HSE06-D3(BJ)": 3.79}, "dipole_e_Å": -0.16}, {"state": "the path's end", "is": "a minimum", "energy_eV": -1.58, "lengths_Å": {"Si85–Cl161": 2.11, "C157–H162": 1.09, "Cl161–H162": 2.95, "Si85–C157": 5.4}, "stiff_vibrations_per_cm": [1340, 1359, 3148, 3383], "bonded_neighbours_Å": {"Si85": "N99 1.69, N94 1.71, N79 1.72, Cl161 2.11", "C157": "H162 1.09, F160 1.34, F159 1.34, F158 1.35", "Cl161": "Si85 2.11", "H162": "C157 1.09"}, "bader_charges_e": {"Si85": 3.05, "C157": 1.82, "Cl161": -0.79, "H162": 0.17}, "gap_eV": {"r²SCAN+rVV10": 4.12, "HSE06-D3(BJ)": 4.64}, "dipole_e_Å": 0.23}, {"state": "the surface after the step", "is": "a minimum", "lengths_Å": {"Si85–Cl161": 2.1}, "stiff_vibrations_per_cm": [3387], "bonded_neighbours_Å": {"Si85": "N99 1.69, N94 1.71, N79 1.72, Cl161 2.10", "Cl161": "Si85 2.10"}, "bader_charges_e": {"Si85": 3.05, "Cl161": -0.79}, "gap_eV": {"r²SCAN+rVV10": 3.91, "HSE06-D3(BJ)": 4.36}, "band_edges_from_the_vacuum_eV": {"r²SCAN+rVV10": {"highest_filled": -4.51, "lowest_empty": -0.6}, "HSE06-D3(BJ)": {"highest_filled": -5.13, "lowest_empty": -0.77}}, "dipole_e_Å": 0.53}, {"state": "the leaving gas", "is": "a molecule of CHF₃", "lengths_Å": {"C157–H162": 1.09}, "stiff_vibrations_per_cm": [1366, 1367, 3103], "bonded_neighbours_Å": {"C157": "H162 1.09, F160 1.34, F159 1.34, F158 1.34", "H162": "C157 1.09"}, "bader_charges_e": {"C157": 1.89, "H162": 0.11}, "homo_lumo_gap_eV": {"r²SCAN+rVV10": 9.82, "HSE06-D3(BJ)": 10.62}}]}, "structures": {"about": "Positions in Å of the reacting groups and the atoms that hold them, with the vacuum along +z. The minima and saddles are r²SCAN+rVV10's. The slab is periodic in its plane, so two bonded atoms may be printed a cell apart.", "the path's start": "N79 1.96 1.37 11.55; Si85 1.53 2.24 12.96; N94 2.20 3.80 13.15; N99 -0.16 2.41 12.95; C157 1.86 1.40 14.71; F158 3.07 0.85 14.98; F159 1.74 2.42 15.66; F160 0.93 0.50 15.11; Cl161 -0.96 2.68 17.43; H162 0.10 2.37 16.77", "the saddle": "N79 1.98 1.39 11.55; Si85 1.52 2.31 12.90; N94 2.20 3.81 13.21; N99 -0.15 2.37 12.96; C157 2.44 1.27 15.26; F158 3.45 0.66 14.55; F159 3.10 2.21 15.98; F160 2.05 0.30 16.12; Cl161 0.06 2.49 16.18; H162 1.14 1.92 15.26", "the path's end": "N79 1.96 1.38 11.56; Si85 1.52 2.25 12.98; N94 2.19 3.81 13.14; N99 -0.16 2.42 12.94; C157 4.82 -0.27 16.43; F158 5.97 -0.97 16.50; F159 5.03 0.92 17.02; F160 3.90 -0.93 17.14; Cl161 2.02 1.32 14.81; H162 4.50 -0.15 15.39"}, "notes_on_the_results": {"doubts": ["The path's start lies 0.87 eV above the adsorbed complex. No path up to it was converged, so a higher saddle may lie there."]}, "run_times": ["relaxations with the learned potential PET-MAD and D3(BJ) (160 atoms): 101 s on 8 vCPUs (AMD EPYC).", "search for the step's paths with the learned potential PET-MAD and D3(BJ) (162 atoms): 8,080 s on 16 vCPUs (Intel Xeon).", "starts for a second search with the learned potential PET-MAD and D3(BJ) (162 atoms): 397 s on 8 vCPUs (AMD EPYC).", "searches for saddles and their ends with a learned potential, and not DFT (162 atoms): 89 s on one shared H100.", "single points on a second search's paths with the learned potential PET-MAD and D3(BJ) (162 atoms): 95 s on 4 vCPUs (AMD EPYC).", "search for the lowest product with the learned potential PET-MAD and D3(BJ) (162 atoms): 414 s on 16 vCPUs (AMD EPYC).", "first guesses at the step's saddles with the learned potential PET-MAD and D3(BJ) (162 atoms): 656 s on 16 vCPUs (AMD EPYC).", "relaxations with a learned potential, and not DFT (157 atoms): 24 s on one shared H100.", "checks of the proposed structures with the learned potential PET-MAD and D3(BJ) (162 atoms): 38 s on 8 vCPUs (AMD EPYC).", "search for adsorbed complexes with the learned potential PET-MAD and D3(BJ), 2 runs (162 atoms): 949 to 1,064 s each on 16 vCPUs (Intel Xeon).", "single points of a molecule or a capped cluster in HSE06-D3(BJ), ωB97M-V, r²SCAN+rVV10, in a triple-zeta basis, in PySCF, 4 runs (2 to 21 atoms): 6 to 160 s each on 8 vCPUs (AMD EPYC, Intel Xeon).", "CCSD(T) of a molecule or a capped cluster in a triple-zeta basis, with MP2 in a quadruple-zeta one, in PySCF, 6 runs (18 to 23 atoms): 223 to 2,504 s each on 16 vCPUs (AMD EPYC, Intel Xeon).", "CCSD(T) of a molecule or a capped cluster in a triple-zeta basis, with MP2 in a quadruple-zeta one, in PySCF, 2 runs (2 to 5 atoms): 8 to 21 s each on 8 vCPUs (AMD EPYC).", "single points of a molecule or a capped cluster in HSE06-D3(BJ), ωB97M-V, r²SCAN+rVV10, in a triple-zeta basis, in PySCF, 4 runs (23 atoms): 135 to 200 s each on 16 vCPUs (AMD EPYC, Intel Xeon)."]}